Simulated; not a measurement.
{"formula": "Ca2Fe2Si5O14(OH)", "space_group": "P-1", "property": "Bader charges", "method": {"name": "r²SCAN+U (U = 2.5 eV on Fe), with Bader's analysis of the density", "program": "our DFT code", "known_error": "In our tests on over 100 crystals, our DFT code's and VASP's mean charges of an element differed by 0.01 e in the median, and by about 0.3 e at most, in perchlorates, where our DFT code's match a calculation with all the electrons."}, "notes": ["Sites are numbered by element in the order of the structure's list, and are given only where an element's atoms differ by 0.05 e or more.", "A Bader charge is not an oxidation state: in a salt it's usually smaller, and in an alloy it also counts how the atoms share the space.", "Our own script averages the atoms' charges, and gives any maximum of the density on a bond between two like atoms of a non-metal or metalloid to those atoms.", "The remaining notes are on the crystal's structure and ground state.", "In our tests on oxides, the gap in r²SCAN with a U missed measured ones by 0.5 eV on average, and was about as often too wide as too narrow.", "r²SCAN+U can choose the wrong magnetic order, or give one to a crystal that really has none."], "values": {"mean_charges_e": {"Ca": 1.64, "Fe": 1.77, "H": 0.66, "Si": 3.33, "O": -1.61}, "charges_of_unlike_sites_e": {"Fe1": 1.52, "Fe2": 2.02, "O1": -1.6, "O2": -1.59, "O3": -1.53, "O4": -1.58, "O5": -1.56, "O6": -1.57, "O7": -1.69, "O8": -1.57, "O9": -1.69, "O10": -1.7, "O11": -1.6, "O12": -1.69, "O13": -1.69, "O14": -1.53, "O15": -1.54}, "mean_basin_volumes_Å3": {"Ca": 11.8, "Fe": 8.6, "H": 1.2, "Si": 2.8, "O": 15.1}}, "structure": {"cell": {"a": 6.716, "b": 7.475, "c": 11.619, "alpha": 104.12, "beta": 91.69, "gamma": 93.82}, "sites": [["Ca", "2i", 0.1414, 0.2806, 0.4421], ["Ca", "2i", 0.3008, 0.7387, 0.022], ["Fe", "2i", 0.0588, 0.0952, 0.1438], ["Fe", "2i", 0.1842, 0.5467, 0.7355], ["H", "2i", 0.4772, 0.3865, 0.5951], ["Si", "2i", 0.1063, 0.8272, 0.3352], ["Si", "2i", 0.211, 0.3063, 0.9464], ["Si", "2i", 0.3106, 0.4877, 0.2144], ["Si", "2i", 0.341, 0.7875, 0.553], ["Si", "2i", 0.4256, 0.9605, 0.8142], ["O", "2i", 0.0281, 0.1794, 0.9776], ["O", "2i", 0.0564, 0.0105, 0.2971], ["O", "2i", 0.082, 0.3041, 0.6423], ["O", "2i", 0.1251, 0.3731, 0.2564], ["O", "2i", 0.1571, 0.4691, 0.8854], ["O", "2i", 0.1833, 0.6298, 0.5793], ["O", "2i", 0.2263, 0.8955, 0.467], ["O", "2i", 0.2488, 0.8163, 0.8395], ["O", "2i", 0.2502, 0.7045, 0.2366], ["O", "2i", 0.3395, 0.4261, 0.0696], ["O", "2i", 0.3643, 0.0483, 0.1201], ["O", "2i", 0.3727, 0.1775, 0.8711], ["O", "2i", 0.4352, 0.9332, 0.6713], ["O", "2i", 0.4655, 0.3026, 0.5124], ["O", "2i", 0.4786, 0.5204, 0.7192]], "relaxed_in": "r²SCAN+U (U = 2.5 eV on Fe)", "starting_structure": "a calculated one from the Materials Project"}, "ground_state": {"method": "r²SCAN+U", "program": "our DFT code", "energy_above_hull_meV_per_atom": 1, "magnetic_order": "antiferromagnetic"}, "run_times": {"this_property": ["Our DFT code, r²SCAN+U single point with Bader charges (100 atoms, 45 k-points, spin-polarised): 4.1 min on 32 vCPUs (AMD EPYC)."]}}